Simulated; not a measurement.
{"formula": "SrCuCrTe3", "space_group": "Cmcm", "property": "orbital make-up of the electronic states", "method": {"name": "r²SCAN+rVV10, with Löwdin's projections of the states", "program": "our DFT code", "known_error": "In our tests on 61 crystals, our DFT code and VASP agreed within 0.05 eV on a centre and 1 point on a share nine times in ten, but another choice of orbitals often changes a share by 10 to 60% of itself, and typically moves a centre by 0.1 eV, or by 0.3 for an early metal's d and 0.7 for a metal's p."}, "notes": ["Our DFT code projects the states on free atoms' orbitals, made orthogonal by Löwdin's method, and our own script averages over energy, so counts and shares are approximate.", "A shell's centre is the mean energy of the middle 80% of its filled states, over all its element's atoms, and its marks are the means around their 10% and 90% points. Its count includes its share of the bonds, so a formally empty shell has one too.", "Energies are from the Fermi level, and states are counted down to −12 eV, or −17 for Cr 3d, Te 5s and Te 5p. A shell may have gaps between its marks, so its centre is a mean and needn't be a level. Weight in a distant band can pull a mark far out, and the centre too.", "Densities of states are of both spins, and are converged to about 5%, except beside narrow peaks and in dips. Those at the Fermi level are averaged over about 0.1 eV, so beside a steep edge they take in its tail.", "The rest of the states lies in shells that aren't named, such as most elements' outer s, or in no orbital, as between the atoms. Most metals' empty p shells aren't projected on, so their neighbours' counts and shares take in part of that weight.", "The empty d shell of Sr is projected on for the shares, and not for the counts.", "The d shell of Sr is wide enough to take in part of the neighbours' states, so its weight at the Fermi level can be too high.", "These states are calculated without spin–orbit coupling, which would split Te 5p.", "The remaining notes are on the crystal's structure and ground state.", "r²SCAN+rVV10 can give a metal moments that are too large, or that the real one lacks, and can choose the wrong order."], "caution": "The crystal's structure or ground state is in some doubt; see the notes after the results.", "structure": {"cell": {"a": 4.19, "b": 13.78, "c": 10.725}, "sites": [["Sr", "4c", 0, 0.2386, 0.25], ["Cu", "4c", 0, 0.5375, 0.25], ["Cr", "4a", 0, 0, 0], ["Te", "4c", 0, 0.9286, 0.25], ["Te", "8f", 0, 0.3675, 0.5425]], "relaxed_in": "r²SCAN+rVV10", "starting_structure": "a calculated one from the Open Quantum Materials Database"}, "values": {"filled_shells": {"Cu 3d": {"electrons_per_atom": 9.8, "centre_eV": -2.6, "lower_mark_eV": -3.7, "upper_mark_eV": -1.3}, "Cr 3d": {"electrons_per_atom": 4.8, "centre_eV": -2.31, "lower_mark_eV": -4.0, "upper_mark_eV": -1.2}, "Te 5s": {"electrons_per_atom": 1.8, "centre_eV": -11.37, "lower_mark_eV": -12.1, "upper_mark_eV": -8.8}, "Te 5p": {"electrons_per_atom": 4.8, "centre_eV": -2.95, "lower_mark_eV": -4.9, "upper_mark_eV": -0.9}}, "states_at_the_fermi_level_per_eV_per_atom": 0.17, "mean_states_per_eV_per_atom_in_ranges_from_the_fermi_level": {"−1.5 to 0 eV": 0.61, "−0.3 to 0 eV": 0.25, "0 to 0.3 eV": 0.11, "0 to 1.5 eV": 0.23}, "shares_at_the_fermi_level_percent": {"Te 5p": 59, "Cr 3d": 19, "Cu 3d": 13, "Sr 4d": 4, "Te 5s": 2, "the rest": 3}, "states_at_the_fermi_level_per_eV_per_atom_of_its_element": {"Sr 4d": 0.041, "Cu 3d": 0.13, "Cr 3d": 0.19, "Te 5s": 0.007, "Te 5p": 0.2}}, "ground_state": {"method": "r²SCAN+rVV10", "program": "our DFT code", "energy_above_hull_meV_per_atom": 86, "magnetic_order": "ferromagnetic", "kind_of_order_is_decided_in_this_method": false}, "notes_on_the_results": {"notes": ["Within 1.5 eV of the Fermi level the density of states, per eV and atom and averaged over about 0.1 eV, is highest (1.02) at the lower end of that range. Within 1.5 eV of the Fermi level it is lowest (0.066) at the upper end of that range.", "The remaining notes are on the crystal's structure and ground state.", "The magnetic order is undecided, since the lowest states are too close to rank with confidence."]}, "run_times": {"this_property": ["Our DFT code, r²SCAN+rVV10 single point with density of states, 2 runs (12 atoms, 324 k-points, 1,536-point k-mesh for the density of states, spin-polarised): 2.0 to 3.3 min each on 16 vCPUs (AMD EPYC).", "Of these, the runs added for the analysis of the shells (methods run: r²SCAN+rVV10) used 52 vCPU-minutes.", "Of these, the runs added for the analysis of the Fermi level (methods run: r²SCAN+rVV10) used 32 vCPU-minutes.", "A calculation may also rest on runs that weren't added for it."]}}